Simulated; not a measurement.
{"formula": "Tl3HgZn2F9", "space_group": "P-3m1", "property": "orbital make-up of the electronic states", "method": {"name": "r²SCAN, with Löwdin's projections of the states", "program": "our DFT code", "known_error": "In our tests on 61 crystals, our DFT code and VASP agreed within 0.05 eV on a centre and 1 point on a share nine times in ten, but another choice of orbitals often changes a share by 10 to 60% of itself, and typically moves a centre by 0.1 eV, or by 0.3 for an early metal's d and 0.7 for a metal's p."}, "notes": ["Our DFT code projects the states on free atoms' orbitals, made orthogonal by Löwdin's method, and our own script averages over energy, so counts and shares are approximate.", "A shell's centre is the mean energy of the middle 80% of its filled states, over all its element's atoms, and its marks are the means around their 10% and 90% points. Its count includes its share of the bonds, so a formally empty shell has one too.", "What a shell has below the lowest energy that is counted, as in the 2s bands of N, O and F, is left out, so its count can be short.", "In our tests against measurement (in arXiv:1505.05245 and arXiv:2007.11150), r²SCAN put the d states of Zn and Cd 1.6 to 3.2 eV too high.", "The shares of the highest filled and the lowest empty state are means over any states that are degenerate with them. Those within 0.3 eV can differ, since a flatter band nearby can outweigh that state.", "These states are calculated without spin–orbit coupling, which would split Hg 5d and Tl 6p.", "The remaining notes are on the crystal's structure and ground state.", "Without spin–orbit coupling, the gap in r²SCAN of a halide of Tl or Pb is typically about 10% too narrow.", "With spin–orbit coupling a gap in r²SCAN is usually too narrow, so it needn't be nearer the real one than the gap without."], "caution": "Some of these results are doubtful; see the notes after them.", "values": {"filled_shells": {"Tl 6s": {"electrons_per_atom": 1.9, "centre_eV": -1.88, "lower_mark_eV": -4.7, "upper_mark_eV": -0.2}, "Tl 6p": {"electrons_per_atom": 0.5, "centre_eV": -3.05, "lower_mark_eV": -4.8, "upper_mark_eV": -1.7}, "Hg 5d": {"electrons_per_atom": 9.9, "centre_eV": -4.22, "lower_mark_eV": -5.7, "upper_mark_eV": -1.5}, "Zn 3d": {"electrons_per_atom": 9.9, "centre_eV": -3.42, "lower_mark_eV": -5.0, "upper_mark_eV": -1.5}, "F 2p": {"electrons_per_atom": 5.7, "centre_eV": -2.71, "lower_mark_eV": -5.1, "upper_mark_eV": -1.1}}, "shares_within_0.3_eV_of_the_valence_band_top_percent": {"F 2p": 51, "Tl 6s": 29, "Zn 3d": 11, "Hg 5d": 7, "the rest": 1}, "shares_within_0.3_eV_of_the_conduction_band_bottom_percent": {"F 2p": 21, "Tl 6p": 20, "Tl 6s": 4, "Zn 3d": 1, "the rest": 54}, "shares_of_the_highest_filled_state_percent": {"F 2p": 61, "Zn 3d": 24, "Hg 5d": 14}, "shares_of_the_lowest_empty_state_percent": {"Tl 6p": 34, "F 2p": 24, "Zn 3d": 1, "Tl 6s": 1, "the rest": 40}}, "structure": {"cell": {"a": 5.97, "c": 7.424}, "sites": [["Tl", "1a", 0, 0, 0], ["Tl", "2d", "1/3", "2/3", 0.3292], ["Hg", "1b", 0, 0, 0.5], ["Zn", "2d", "1/3", "2/3", 0.8486], ["F", "3e", 0.5, 0, 0], ["F", "6i", 0.1761, 0.8239, 0.6874]], "relaxed_in": "r²SCAN", "starting_structure": "a calculated one from the Alexandria database"}, "ground_state": {"method": "r²SCAN", "program": "our DFT code", "energy_above_hull_meV_per_atom": 5, "magnetic_order": "none"}, "notes_on_the_results": {"notes": ["Energies are from the valence-band top, and states are counted down to −12 eV, or −17 for Tl 6s, Hg 5d and Zn 3d. A shell may have gaps between its marks, so its centre is a mean and needn't be a level. Weight in a distant band can pull a mark far out, and the centre too.", "The rest of the states lies in shells that aren't named, such as most elements' outer s, or in no orbital, as between the atoms. At the conduction-band bottom it is so large that the named shells are a poor description. Most metals' empty p shells aren't projected on, so their neighbours' counts and shares take in part of that weight."]}, "run_times": {"this_property": ["Our DFT code, r²SCAN single point with density of states (15 atoms, 100 k-points, 968-point k-mesh for the density of states): 16 s on 16 vCPUs (Intel Xeon)."]}}